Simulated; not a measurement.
{"formula": "Co21Ge2B6", "space_group": "Fm-3m", "property": "surface energy and work function", "of": {"face": "(1 1 1)", "terminations": ["7 Co, with Co at 0.84 Å beneath it as cut", "Co, with Ge at 0.66 Å beneath it as cut"]}, "method": {"name": "r²SCAN on a slab", "program": "dft", "known_error": "In our r²SCAN tests on four faces of Fe and Ni, work functions were 0.25 to 1.0 eV too low, and Fe's mean surface energy matched measurement; other magnets' are untested."}, "notes": ["The slab was started in the crystal's magnetic order, and no other was tried at the face.", "The surface stress is rough: in our test on one face of a metal, it went from 0.8 to 1.9 N/m with the mesh and the thickness.", "The moments are sizes, for each element's outermost atoms, however deep those lie. Each is within a sphere whose radius is about 0.4 of its atom's shortest bond, so a change in that bond at the face changes the value by that alone.", "The cut breaks 45.0 Co–Co (2.49 to 2.57 Å), 17.1 Co–Ge (2.34 to 2.85 Å) and 12.9 Co–B (2.09 Å) bonds per nm², for the two new faces together.", "The slab's two sides differ, so its energy and stress are their means, and any pair of numbers is in the order of the terminations.", "The slab is bare and stoichiometric. A learned potential (PET-OMat) chose its cut and starting positions, from which r²SCAN relaxed it, with its middle held. A reconstruction may have been missed, and no other thickness was tried.", "The remaining notes are on the crystal's structure and ground state.", "r²SCAN puts the magnetic metals Cr, Fe and Co too low in energy beside many of their compounds, so one that has been made can seem unstable, most of all where that element is among its competing phases.", "r²SCAN can give a metal moments that are too large, or that the real one lacks, and can choose the wrong order."], "caution": "Some of these results are doubtful; see the notes after them.", "structure": {"cell": {"a": 10.384}, "sites": [["Co", "4a", 0, 0, 0], ["Co", "32f", 0.3802, 0.3802, 0.3802], ["Co", "48h", 0, 0.1698, 0.1698], ["Ge", "8c", 0.25, 0.25, 0.25], ["B", "24e", 0.2788, 0, 0]], "relaxed_in": "r²SCAN", "starting_structure": "a calculated one from the Materials Project", "slab": {"atoms": 58, "thickness_A": 12.0, "surface_cell": {"a": 7.34, "b": 7.34, "gamma": 120.0}}}, "values": {"mean_surface_energy_J_per_m2": 2.17, "work_function_eV": [4.84, 4.75], "mean_tensile_surface_stress_averaged_over_directions_N_per_m": 2.2, "outer_atoms_move_out_from_slab_middle_A": [{"Co": -0.05}, {"Co": -0.12}], "moment_within_spheres_of_topmost_atoms_μB": [{"Co": 1.79}, {"Co": 1.76}], "their_moment_within_spheres_in_the_crystal_μB": [{"Co": {"least": 1.57, "greatest": 2.09}}, {"Co": 0.76}]}, "ground_state": {"method": "r²SCAN", "program": "dft", "energy_above_hull_meV_per_atom": 27, "magnetic_order": "ferromagnetic"}, "notes_on_the_results": {"notes": ["Relaxing moves Ge atoms by up to 1.8 Å, so the values are of a face that has rearranged, and may no longer end as it was cut.", "Another cut of this face gives 2.28 J/m², as the mean of its two sides.", "Another cut of this face gives 2.29 J/m²."]}, "run_times": {"this_property": ["The learned potential PET-OMat, first guess at the structure, which DFT may not use (29 atoms): 10 s on 4 vCPUs (AMD EPYC).", "The learned potential PET-OMat, screening and relaxations of candidate slabs, 3 runs (at most 96 atoms): from 45 s (1 face) to 64 s (3 faces) on 16 vCPUs, summing to 2.7 min.", "r²SCAN relaxation in a fixed cell, 2 runs (58 atoms, 25 k-points, spin-polarised, cell with vacuum, 6 steps): 1.9 min each on 16 vCPUs (AMD EPYC).", "r²SCAN relaxation in a fixed cell, 2 runs (spin-polarised, cell with vacuum): 7 s (58 atoms, 25 k-points, 5 steps) and 17 s (87 atoms, 20 k-points, 6 steps) on one H100 GPU.", "r²SCAN single point, 3 runs (spin-polarised): from 2.2 min (29 atoms, 864 k-points) to 5.7 min (87 atoms, 48 k-points, cell with vacuum) on 16 vCPUs (AMD EPYC), summing to 11 min.", "r²SCAN single point, 4 runs (spin-polarised): from 6 s (58 atoms, 64 k-points, cell with vacuum) to 10 s (29 atoms, 832 k-points) on one H100 GPU, summing to 32 s.", "r²SCAN relaxation in a fixed cell, 3 runs (58 atoms, 25 k-points, spin-polarised, cell with vacuum): from 38 s (6 steps) to 3.6 min (5 steps) on 16 vCPUs, summing to 5.6 min.", "r²SCAN single point, 3 runs (58 atoms, 64 k-points, spin-polarised, cell with vacuum): 71 s to 4.0 min each on 16 vCPUs, summing to 7.1 min.", "Together these used 8.0 vCPU-hours and 56 s of an H100.", "These runs were for 7 cuts of its faces together."]}}